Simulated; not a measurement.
{"step": "Co(CH2CHCH2)(CO)3* → Co(CO)3* + CH2CHCH2*", "covered_by": "CH2CHCH2*, 4 in the cell, or 2.6 a nm²", "face": "CoSi(100)", "about": "Part of a network of reactions for the thermal atomic layer deposition of CoSi on itself. The slab was cut from the crystal at rev-vdW-DF2's lattice (a = 4.419 Å), and is 7.5 Å thick, with its lowest 50% of atoms held and Co and Si outermost. In rev-vdW-DF2 it had the lowest surface energy, by only 1 to 3%, of 29 endings of 6 low-index faces that aren't polar, each in its smallest cell, at chemical potentials midway between those of the film's equilibria with its two neighbouring solids. In rev-vdW-DF2's tests of this slab with Cl, CO and an adatom, a finer k-mesh than the energies' moved an energy of adsorption by up to 0.008 eV (0.5%), a wider cell (where the site was the same) by 0.005 eV (0.3%), and more held layers by 0.01 eV (0.7%), where the percentages are of those energies' mean size. The clean slab has no moment in rev-vdW-DF2, but r²SCAN+rVV10 has a magnetic state that is 20 meV an atom lower, which isn't used.", "method": "Plane-wave PAW DFT in our DFT code. rev-vdW-DF2 made the structures and vibrations, from starts that learned potentials proposed, and r²SCAN+rVV10, optB88-vdW and RPBE are single points on those structures. optB88-vdW is close kin to rev-vdW-DF2, so their agreement shows little. RPBE has no dispersion, so it binds large fragments too weakly, to the slab and to each other. A star marks what is adsorbed. Energies are electronic, with no zero-point energy unless they say so. PET-MAD ran with D3 dispersion. The slab is Co64Si64, with its lowest 64 atoms held, in a cell of 1.56 nm² by 25 Å, with a dipole correction. Its k-mesh is 2×2 shifted for structures and 2×2 shifted for energies, which are extrapolated from a Gaussian smearing of 0.2 eV. Each energy had a search for lower electronic states. rev-vdW-DF2's also tested for a magnet, and the other methods have spin only where it found one. In a bond or a structure the slab's atoms are marked (s) and the layer's (l), and z is from the slab's highest atom under the layer alone. Atoms count as bonded within 1.22 times the sum of their covalent radii plus 0.1 Å, and hollows of different stacking aren't told apart. Wavenumbers are with the slab held still, so by the reduced mass the stretch of a bond to one of its atoms is too low, by up to about half where that atom is much the lighter. The layer is held still too, so the stretch of a heavy atom's bond to one of its light atoms can be several times too low. The layer's copies are spectators, and whatever the equation names is added to them. Every structure has that same count, which stay whole on the slab but are arranged anew, and its energy is taken against the layer alone, as its own search arranged it, which needn't be the lowest way. What is added can squeeze the spectators into the rest of a small cell, which can cost more than on a wide face at this coverage. Only a metal atom that is added, bare or in a complex, may bond to spectators, and not if one of its ligands is their like. Any other bond to one counts as another species, and so as another step. Whether such a layer would form, or last at a process's temperature, isn't tested here. Each reactant and product is at its lowest found, in a cell of its own with the whole layer. But Co(CH2CHCH2)(CO)3* was sought by landing the free molecule, so a lower form may lie behind a barrier. A path may pass through such a form, and the values still count from the given one.", "the_layer_alone_in_rev-vdW-DF2": {"copies_by_their_bonds": {"C to 1 Co (×2); C to 1 Si": 4}}, "search": "The learned potential PET-MAD began 32 scans, tried tops in 96 further arrangements of the spectators, and refined the lowest. DFT tried 2 of its lowest paths, and a lower one may exist. Moves between sites, of the spectators too, are taken to be faster than the step.", "known_errors": ["Against 15 barriers of small molecules on Ru, Rh, Ir and NiAl, derived from measurements (three are those of functionals that match molecular beams, one of them RPBE), the mean absolute error was 0.41 eV (46% of the mean size) in rev-vdW-DF2, 0.50 (55%) in r²SCAN+rVV10, 0.35 (39%) in optB88-vdW and 0.16 (18%) in RPBE. On average rev-vdW-DF2 put the 7 from the gas 0.56 eV (77%) too low, the 5 splittings on the surface 0.29 eV (31%) too low and the 3 recombinations 0.28 eV (22%) too high. In rev-vdW-DF2, 29 differences between them of over 0.2 eV (0.87 on average) were 58% off, and 86% had the right sign. So rev-vdW-DF2 missed our pass mark (0.2 eV and 25%, with differences under 50% off and 85% right in sign). RPBE met it. Trends between faces are barely tested. No measured case had a halogen, a precursor or a large ligand, or was on Mo or a silicide.", "In all 26 whole reactions that were checked against tabulated enthalpies (of metal halides, carbonyls and RuO₄), all four methods put the way from the gaseous precursor to the film too far uphill, by a mean 1.6 to 1.9 eV a molecule (47% to 57% of the mean size). Their spread doesn't show this error, and how it's shared among the steps is unknown.", "That check is of clean faces. Among spectators only two values were checked, water's binding among O on Ru and CO's barrier to burning among O on Rh (with 0.44 of a layer, against the measured 0.5), and the mean absolute error was 0.18 eV (20% of the mean size) in rev-vdW-DF2, 0.33 (37%) in r²SCAN+rVV10, 0.18 (21%) in optB88-vdW and 0.27 (30%) in RPBE. These are too few for a pass.", "A lower arrangement may exist. A fragment that is no step's reactant has seldom had such a start.", "Of 161 random states and tops on covered faces, a search twice as long from another seed found one lower by over 0.1 eV for 29 (18%), by 1.12 eV at most, and only a higher one for 25. It found one for 1 of the 2 that had none.", "In 14 random cases with no spin in the narrower cells, VASP's r²SCAN+rVV10 gave the saddles' heights over their two ends within 0.008 eV of this program's on average (1.0% of their mean size), and 0.04 eV at worst."], "outcome": "The top is a saddle that was converged on DFT's forces, with a negative curvature along its mode. DFT relaxations from its two sides gave the structures before and after it. Those could stop at 0.05 eV/Å, so either may be a shelf and no true minimum.", "top_above_the_reactants_eV": {"covered": {"rev-vdW-DF2": 1.18, "r²SCAN+rVV10": 1.32, "optB88-vdW": 1.12, "RPBE": 1.02, "range": "0.30 eV, 26% of their mean size (0.20 eV without RPBE)"}, "clean": {"rev-vdW-DF2": 1.17, "r²SCAN+rVV10": 1.34, "optB88-vdW": 1.11, "RPBE": 1.1}}, "top_above_the_free_molecule_eV": {"covered": {"rev-vdW-DF2": -0.37, "r²SCAN+rVV10": -0.61, "optB88-vdW": -0.41, "RPBE": 2.29, "range": "2.90 eV, 315% of their mean size (0.24 eV without RPBE)", "signs": "differ, but only by RPBE's"}, "clean": {"rev-vdW-DF2": -0.84, "r²SCAN+rVV10": -1.0, "optB88-vdW": -0.83, "RPBE": 0.93}}, "rise_of_the_top_from_the_clean_face_eV": {"rev-vdW-DF2": 0.46, "r²SCAN+rVV10": 0.39, "optB88-vdW": 0.42, "RPBE": 1.37, "range": "0.98 eV, 148% of their mean size (0.07 eV without RPBE)", "signs": "agree"}, "rates": {"about": "By transition-state theory, at kT/h over the highest in free energy of the top and the two sides, with no tunnelling, diffusion or count of equivalent paths. Where two fragments meet, a constant is per site, and is to be multiplied by both coverages. The adsorbate's atoms vibrate harmonically on a rigid slab, with imaginary modes and those under 50 cm⁻¹ raised to that, which understates the entropy of what is loosely bound. They leave out the layer's own vibrations and the entropy of its arrangements. The products apart have no energy here, so no rise to them is counted.", "°C": [200, 300, 400], "forward": {"rev-vdW-DF2_zero_point_change_to_the_top_eV": -0.08, "rev-vdW-DF2_prefactor_over_the_top_at_300_°C_per_s": "3.4e+13", "log10_rate_constant_per_s": {"rev-vdW-DF2": [1.7, 3.9, 5.4], "r²SCAN+rVV10": [0.1, 2.6, 4.3], "optB88-vdW": [2.3, 4.3, 5.8], "RPBE": [3.4, 5.3, 6.6], "range": [3.3, 2.7, 2.3], "range_without_RPBE": [2.2, 1.7, 1.5]}}, "from_the_gas": {"about": "Of an ideal gas that is trapped at every collision, and then either leaves or takes this step, on 15 sites a nm². It assumes a free way to where the path begins, which may be a ready hole in the layer, so the real chance may be orders of magnitude lower.", "collisions_per_site_and_s_at_10_Pa": [6000.0, 5400.0, 5000.0], "log10_chance_per_collision_if_the_way_in_is_free": {"rev-vdW-DF2": [-2.8, -3.4, -3.9], "r²SCAN+rVV10": [-0.5, -1.4, -2.1], "optB88-vdW": [-2.4, -3.1, -3.6], "RPBE": [-31.2, -26.9, -23.8], "range": [30.7, 25.5, 21.7], "range_without_RPBE": [2.3, 2.0, 1.8]}}}, "in_rev-vdW-DF2": {"apart": {"Co(CH2CHCH2)(CO)3*": "Co to 1 Co and 1 Si; C to 1 Co (×2); C to 1 Co and 1 Si; O to 1 Si"}, "along_the_path": {"before": {"eV_against_the_top_on_the_structures_mesh": -1.15, "parting_Co1–C7_Å": 2.05, "bonded": "Co to 2 Co and 1 Si; C to 1 Co (×2); C to 1 Co and 1 Si; O to 1 Si"}, "top": {"eV_against_the_top_on_the_structures_mesh": 0.0, "parting_Co1–C7_Å": 2.97, "bonded": "Co to 2 Co and 1 Si; C to 1 Co (×2); C to 1 Co and 1 Si; O to 1 Si"}, "after": {"eV_against_the_top_on_the_structures_mesh": -0.41, "parting_Co1–C7_Å": 4.02, "bonded": "Co to 2 Co and 1 Si; C to 1 Co (×2); C to 1 Co and 1 Si; O to 1 Si"}}, "at_the_top": {"bonds_to_the_slab_Å": {"Co1–Si(s)": [2.14], "Co1–Co(s)": [2.5, 2.61], "C2–Co(s)": [2.12], "C10–Co(s)": [1.9], "C10–Si(s)": [2.35], "O11–Si(s)": [1.89], "C14–Co(s)": [1.85]}, "own_bonds_Å": {"C2–C5": 1.45, "C5–C7": 1.36, "Co1–C10": 1.8, "C10–O11": 1.27, "Co1–C12": 1.78, "C12–O13": 1.16, "Co1–C14": 1.93, "C14–O15": 1.19}, "bader_charge_e": -1.52, "bader_charges_e": {"Co1": 0.24, "C2": -0.17, "C5": -0.01, "C7": -0.06, "C10": 0.36, "O11": -1.28, "C12": 0.88, "O13": -1.13, "C14": 0.71, "O15": -1.12}, "work_function_eV": {"the_layer_alone": 4.15, "with_it": 4.56}, "wavenumbers_cm-1": "238i 73 84 93 103 118 126 141 160 197 211 245 252 300 328 339 360 374 403 409 420 430 482 505 548 659 683 852 931 952 985 1082 1176 1279 1374 1378 1421 1546 1767 1933 2883 3024 3048 3059 3146", "to_the_nearest_spectators_Å": ["H3–H(l) 2.11", "O11–H(l) 2.18", "O11–H(l) 2.23"], "structure_Å": "Co1 0.00 0.00 1.55; C2 -2.52 2.59 1.97; H3 -3.60 2.79 2.08; H4 -1.99 3.55 1.94; C5 -2.10 1.72 3.04; H6 -2.80 0.92 3.33; C7 -0.93 1.80 3.73; H8 -0.72 1.13 4.57; H9 -0.19 2.58 3.54; C10 0.82 1.56 1.16; O11 1.55 2.48 1.64; C12 -0.91 -0.91 2.78; O13 -1.42 -1.60 3.56; C14 1.46 -1.24 1.75; O15 2.03 -1.64 2.71; Co(s) 0.50 1.25 -0.69; Si(s) -1.23 -0.40 -0.16; Co(s) 1.30 -1.38 -0.09; Co(s) -2.03 1.88 0.03; Si(s) 2.24 2.99 -0.04; H(l) -3.71 4.90 2.23; H(l) 2.95 0.86 2.06; H(l) 0.14 4.13 2.17"}}, "notes": ["In RPBE the reactant lies above the free molecule at this structure, so barriers and rates from that state mean little there."], "doubts": ["The barrier to getting through the layer from the gas has no estimate here, and may be what limits this step.", "Some of these results are doubtful; see the notes after them."], "notes_on_the_results": {"doubts": ["Co(CH2CHCH2)(CO)3* on the clean face has a moment, but r²SCAN+rVV10 would make the whole slab a magnet. So that method ran without spin, and its energy includes rev-vdW-DF2's change with spin, of -0.00 eV.", "In rev-vdW-DF2 2 of 6 starts of Co(CH2CHCH2)(CO)3* on the clean face didn't stay as they were. The lowest of those became Co(CH2CHCH2)(CO)2* + CO*, 0.00 eV below the given state, which may be short-lived."]}, "run_times": ["a search for a fragment's layers with the learned potential PET-MAD (208 atoms): 5,453 s on 16 vCPUs (AMD EPYC).", "anneals by molecular dynamics, and relaxations with a learned potential, and not DFT (160 atoms): 118 s on one shared H100.", "relaxations with a learned potential, and not DFT (160 atoms): 1 s on one shared H100.", "rev-vdW-DF2 relaxation of a slab in our DFT code, 4 runs (160 atoms): 138 to 327 s each on 16 vCPUs (AMD EPYC, Intel Xeon).", "rev-vdW-DF2 single point on a slab in our DFT code, with a search for lower electronic states, 3 runs (160 to 175 atoms): 90 to 1,922 s each on 16 vCPUs (AMD EPYC, Intel Xeon).", "a search for a fragment's poses with the learned potential PET-MAD (143 atoms): 3,067 s on 16 vCPUs (AMD EPYC).", "a search for a step's saddles with the learned potential PET-MAD, 2 runs (143 to 175 atoms): 3,543 to 5,244 s each on 16 vCPUs (AMD EPYC).", "a search for a fragment's poses among spectators with the learned potential PET-MAD (175 atoms): 1,804 s on 16 vCPUs (Intel Xeon).", "rev-vdW-DF2 search for a saddle and its ends in our DFT code, with the learned potential PET-MAD choosing the steps (175 atoms): 1,850 s on 16 vCPUs (AMD EPYC).", "r²SCAN+rVV10 single point on a slab in our DFT code, with a search for lower electronic states, 2 runs (160 to 175 atoms): 211 to 468 s each on 16 vCPUs (AMD EPYC, Intel Xeon).", "optB88-vdW single point on a slab in our DFT code, with a search for lower electronic states, 2 runs (160 to 175 atoms): 55 to 173 s each on 16 vCPUs (AMD EPYC, Intel Xeon).", "RPBE single point on a slab in our DFT code, with a search for lower electronic states, 2 runs (160 to 175 atoms): 43 to 82 s each on 16 vCPUs (AMD EPYC, Intel Xeon).", "rev-vdW-DF2 force constants of an adsorbate by finite differences in our DFT code, 3 runs (175 atoms): 1,079 to 2,749 s each on 16 vCPUs (AMD EPYC, Intel Xeon)."]}